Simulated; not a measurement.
{"formula": "C17H14S", "space_group": "P-1", "property": "electric field gradients and quadrupole couplings", "method": {"name": "r²SCAN+rVV10", "program": "dft", "known_error": "In our tests on 74 crystals, 83 quadrupole couplings of various elements lay typically 10% from the measured ones, and within 25% four times in five, though small ones can be far off."}, "notes": ["The gradients are for atoms at rest. Vzz is the tensor's principal value of largest size. A coupling is the size of eQVzz/h, for the isotope's tabulated quadrupole moment Q (Stone, IAEA, INDC(NDS)-0833, 2021). A site's number counts its element's sites in the structure's order.", "Our tests had no ²H. Where water or a CH₃, NH₃ or NH₄ group turns, a measured coupling is an average, and can be far smaller.", "The remaining notes are on the crystal's structure and ground state.", "In a crystal of molecules, the gap in r²SCAN+rVV10 was typically 35 to 45% narrower than by G₀W₀ in our tests."], "caution": "Some of these results are doubtful; see the notes after them.", "values": {"sites": {"C1": {"Vzz_1e21_V_per_m2": 3.01, "asymmetry": 0.16}, "C2": {"Vzz_1e21_V_per_m2": 3.06, "asymmetry": 0.17}, "C3": {"Vzz_1e21_V_per_m2": 2.7, "asymmetry": 0.18}, "C4": {"Vzz_1e21_V_per_m2": 3.0, "asymmetry": 0.05}, "C5": {"Vzz_1e21_V_per_m2": 2.74, "asymmetry": 0.1}, "C6": {"Vzz_1e21_V_per_m2": 2.88, "asymmetry": 0.37}, "C7": {"Vzz_1e21_V_per_m2": 1.48, "asymmetry": 0.78}, "C8": {"Vzz_1e21_V_per_m2": 0.83, "asymmetry": 0.54}, "C9": {"Vzz_1e21_V_per_m2": -0.74, "asymmetry": 0.89}, "C10": {"Vzz_1e21_V_per_m2": 2.64, "asymmetry": 0.21}, "C11": {"Vzz_1e21_V_per_m2": 2.0, "asymmetry": 0.38}, "C12": {"Vzz_1e21_V_per_m2": 2.58, "asymmetry": 0.12}, "C13": {"Vzz_1e21_V_per_m2": -2.32, "asymmetry": 0.19}, "C14": {"Vzz_1e21_V_per_m2": 2.69, "asymmetry": 0.19}, "C15": {"Vzz_1e21_V_per_m2": -2.59, "asymmetry": 0.09}, "C16": {"Vzz_1e21_V_per_m2": 2.19, "asymmetry": 0.36}, "C17": {"Vzz_1e21_V_per_m2": 2.74, "asymmetry": 0.1}, "H1": {"Vzz_1e21_V_per_m2": 2.77, "asymmetry": 0.03, "isotope": "2H", "quadrupole_coupling_size_MHz": 0.191, "highest_NQR_line_MHz": 0.145}, "H2": {"Vzz_1e21_V_per_m2": 2.88, "asymmetry": 0.06, "isotope": "2H", "quadrupole_coupling_size_MHz": 0.199, "highest_NQR_line_MHz": 0.152}, "H3": {"Vzz_1e21_V_per_m2": 2.73, "asymmetry": 0.01, "isotope": "2H", "quadrupole_coupling_size_MHz": 0.189, "highest_NQR_line_MHz": 0.142}, "H4": {"Vzz_1e21_V_per_m2": 2.84, "asymmetry": 0.07, "isotope": "2H", "quadrupole_coupling_size_MHz": 0.196, "highest_NQR_line_MHz": 0.151}, "H5": {"Vzz_1e21_V_per_m2": 2.86, "asymmetry": 0.05, "isotope": "2H", "quadrupole_coupling_size_MHz": 0.198, "highest_NQR_line_MHz": 0.151}, "H6": {"Vzz_1e21_V_per_m2": 2.85, "asymmetry": 0.07, "isotope": "2H", "quadrupole_coupling_size_MHz": 0.197, "highest_NQR_line_MHz": 0.151}, "H7": {"Vzz_1e21_V_per_m2": 2.87, "asymmetry": 0.07, "isotope": "2H", "quadrupole_coupling_size_MHz": 0.198, "highest_NQR_line_MHz": 0.152}, "H8": {"Vzz_1e21_V_per_m2": 2.73, "asymmetry": 0.02, "isotope": "2H", "quadrupole_coupling_size_MHz": 0.189, "highest_NQR_line_MHz": 0.142}, "H9": {"Vzz_1e21_V_per_m2": 2.77, "asymmetry": 0.03, "isotope": "2H", "quadrupole_coupling_size_MHz": 0.191, "highest_NQR_line_MHz": 0.145}, "H10": {"Vzz_1e21_V_per_m2": 2.84, "asymmetry": 0.07, "isotope": "2H", "quadrupole_coupling_size_MHz": 0.196, "highest_NQR_line_MHz": 0.15}, "H11": {"Vzz_1e21_V_per_m2": 2.88, "asymmetry": 0.07, "isotope": "2H", "quadrupole_coupling_size_MHz": 0.199, "highest_NQR_line_MHz": 0.153}, "H12": {"Vzz_1e21_V_per_m2": 2.83, "asymmetry": 0.06, "isotope": "2H", "quadrupole_coupling_size_MHz": 0.196, "highest_NQR_line_MHz": 0.15}, "H13": {"Vzz_1e21_V_per_m2": 2.67, "asymmetry": 0.02, "isotope": "2H", "quadrupole_coupling_size_MHz": 0.185, "highest_NQR_line_MHz": 0.139}, "H14": {"Vzz_1e21_V_per_m2": 2.85, "asymmetry": 0.06, "isotope": "2H", "quadrupole_coupling_size_MHz": 0.197, "highest_NQR_line_MHz": 0.151}, "S": {"Vzz_1e21_V_per_m2": 17.7, "asymmetry": 0.84, "Vzz_axis": "at 46° to its shortest bond (to C)", "isotope": "33S", "quadrupole_coupling_size_MHz": 29.7, "highest_NQR_line_MHz": 16.5}}}, "structure": {"cell": {"a": 8.063, "b": 8.231, "c": 10.37, "alpha": 105.56, "beta": 106.11, "gamma": 104.19}, "sites": [["C", "2i", 0.0219, 0.2324, 0.4457], ["C", "2i", 0.0542, 0.0329, 0.2452], ["C", "2i", 0.0748, 0.9263, 0.8487], ["C", "2i", 0.1036, 0.1126, 0.3931], ["C", "2i", 0.106, 0.7251, 0.6484], ["C", "2i", 0.1546, 0.8032, 0.7969], ["C", "2i", 0.1658, 0.6101, 0.9525], ["C", "2i", 0.1864, 0.4271, 0.8859], ["C", "2i", 0.2794, 0.7507, 0.9044], ["C", "2i", 0.3201, 0.5681, 0.3332], ["C", "2i", 0.3409, 0.4763, 0.8347], ["C", "2i", 0.3358, 0.7473, 0.3628], ["C", "2i", 0.3909, 0.6513, 0.8468], ["C", "2i", 0.4285, 0.2011, 0.7394], ["C", "2i", 0.4319, 0.5051, 0.2668], ["C", "2i", 0.4407, 0.3811, 0.7701], ["C", "2i", 0.4599, 0.8615, 0.3264], ["H", "2i", 0.0222, 0.6016, 0.9188], ["H", "2i", 0.06, 0.2946, 0.5611], ["H", "2i", 0.0606, 0.3326, 0.7962], ["H", "2i", 0.1152, 0.9903, 0.9641], ["H", "2i", 0.1168, 0.9389, 0.203], ["H", "2i", 0.1676, 0.63, 0.6062], ["H", "2i", 0.205, 0.0827, 0.4674], ["H", "2i", 0.2155, 0.3614, 0.9642], ["H", "2i", 0.2208, 0.6541, 0.0694], ["H", "2i", 0.2246, 0.4799, 0.3617], ["H", "2i", 0.2518, 0.7996, 0.4163], ["H", "2i", 0.3312, 0.1123, 0.7663], ["H", "2i", 0.366, 0.8727, 0.9989], ["H", "2i", 0.4695, 1.0009, 0.3512], ["S", "2i", 0.439, 0.2873, 0.2197]], "relaxed_in": "r²SCAN+rVV10", "starting_structure": "a measured one from the Crystallography Open Database"}, "ground_state": {"method": "r²SCAN+rVV10", "program": "dft", "energy_above_hull_meV_per_atom": 143, "magnetic_order": "none"}, "notes_on_the_results": {"notes": ["By Löwdin's projections, S's p orbital along the axis of Vzz holds 0.97 electrons, and the two across it 1.53 each on average. These counts move charge from anions to cations, so they compare only between sites with like neighbours, and to about 0.03 electron. In our tests such counts followed large changes of a gradient, but not always those of about 10%.", "Where the asymmetry is near 1, Vzz's sign and axis say little."]}, "run_times": {"this_property": ["r²SCAN+rVV10 single point with electric field gradients (64 atoms, 72 k-points): 22 s on 16 vCPUs (AMD EPYC).", "r²SCAN+rVV10 single point (64 atoms, 72 k-points): 56 s on 16 vCPUs (AMD EPYC).", "Together these used 21 vCPU-minutes."]}}